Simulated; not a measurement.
{"formula": "Cu3VTe4", "space_group": "P-43m", "property": "point defect", "of": {"defect": "Cu on V's site"}, "method": {"name": "r²SCAN+rVV10 supercell at one k-point, searched from several starting structures in PBEsol, corrected for its size, and set against HSE06's band edges", "program": "VASP 6.6.1, with our DFT code for the band edges and the permittivity, and pydefect 0.10.1 for the correction", "known_error": "This sort of defect wasn't checked systematically, but donors' levels deeper than 0.1 eV were 0.4 eV from measured ones on average, and anion vacancies' 0.6 eV; formation energies were 0.5 eV off for Schottky and Frenkel pairs, nearly all in halides, and a like calculation of neutral oxygen vacancies was 0.8 eV off."}, "notes": ["Charges from 0 to −4 were calculated, in a supercell of 48 atoms whose images lie 10.1 Å apart. There, at one mean-value k-point, away from Γ, VASP relaxed 21 defect structures with PBEsol, and then, with r²SCAN+rVV10, the best at each charge that the defect held. A relaxation stops, often at its first step in the second functional, once it is predicted to gain under 4 meV more in the first or 8 meV in the second, and that gain is counted. One that runs out of steps may have up to 50 meV left. The size correction (after Kumagai and Oba) uses a static permittivity of 11.4.", "The remaining notes are on the crystal's structure and ground state.", "r²SCAN+rVV10 puts Cu's and Ag's filled d levels too high, so such a compound's gap is typically 0.6 to 1.1 eV too narrow, and can close."], "caution": "Some of these results are doubtful; see the notes after them.", "values": {"host_band_gap_eV": 1.1, "stable_charges": [0, -1, -2], "further_charges_may_be_stable": true, "transition_levels": [{"charges": "0/-1", "above_valence_band_eV": null, "below_conduction_band_eV": null}, {"charges": "-1/-2", "above_valence_band_eV": 0.86, "below_conduction_band_eV": 0.23}], "formation_energy_with_fermi_level_at_valence_band_top_eV": {"0": null, "-1": 1.45, "-2": 2.31, "-3": 3.46, "-4": 4.79}, "formation_energy_with_fermi_level_in_mid_gap_eV": 0.9, "growth_for_these_energies": {"favours_the_defect": "most", "chemical_potentials_from_elements_at_0_K_eV": {"Cu": -0.13, "V": -1.79}, "in_equilibrium_with": ["solid CuTe from the Materials Project"]}, "opposite_growth": {"chemical_potentials_from_elements_at_0_K_eV": {"Cu": 0.0, "V": -1.07}, "in_equilibrium_with": ["elemental Cu", "solid VTe₂ (structure by analogy)"], "adds_to_formation_energy_eV": 0.59}}, "structure": {"cell": {"a": 5.846}, "sites": [["Cu", "3c", 0, 0.5, 0.5], ["V", "1b", 0.5, 0.5, 0.5], ["Te", "4e", 0.2467, 0.2467, 0.2467]], "relaxed_in": "r²SCAN+rVV10", "starting_structure": "a calculated one from the Materials Project"}, "ground_state": {"method": "r²SCAN+rVV10", "program": "our DFT code", "energy_above_hull_meV_per_atom": 0, "magnetic_order": "none"}, "notes_on_the_results": {"notes": ["Aligned by the mean electrostatic potential, HSE06's valence-band top lies 0.32 eV below r²SCAN+rVV10's, and its conduction-band bottom 0.05 eV above r²SCAN+rVV10's, whose gap is 0.72 eV with the supercell's settings. These values leave out spin–orbit coupling, which narrows the ground state's gap by 0.09 eV. Unless it is said below, a deep level stays put while those edges move, so its depth changes by that edge's shift.", "It isn't clear whether one of its orbitals shifts with a band edge from r²SCAN to HSE06, which leaves its acceptor level (between 0.11 and 0.43 eV above the valence-band top) unsettled.", "At a charge of −2, with two unpaired electrons and 61% of the atoms' spin on five V, one Cu and two Te, it has 4 Te at 2.67 Å and 6 Cu at 2.72 to 2.94 Å, where V had 4 Te at 2.56 Å and 6 Cu at 2.92 Å. At a charge of −1, with three unpaired electrons, it has 4 Te at 2.62 to 2.66 Å and 6 Cu at 2.79 to 2.96 Å, where V had 4 Te at 2.56 Å and 6 Cu at 2.92 Å. At a charge of 0, with two unpaired electrons, it has 4 Te at 2.61 Å and 6 Cu at 2.83 to 2.96 Å, where V had 4 Te at 2.56 Å and 6 Cu at 2.92 Å.", "At a charge of 0 the defect can capture an electron from the conduction-band bottom, which frees 0.67 eV. Its luminescence isn't settled, since its level (0/−1) turns on whether one of its orbitals moves with a band edge, which is in doubt, so these numbers are only for information. The atoms then move, by 1.7 amu^½ Å in mass-weighted distance, and give 0.03 eV to phonons, so the emission peaks at 0.63 eV. They relax too little within the cell for the phonons' energy to be told from noise, but by a classical estimate the band is 0.09 eV wide at half its height at 300 K. As it came, that energy is 15 meV, for a Huang–Rhys factor of 2.1, which is only for information. The two states' parabolas cross 3.2 eV up, which is the classical barrier to capture without light. Any error in HSE06's gap passes into these energies.", "Where Cu has a partly filled d or f shell, its levels are less sure, since r²SCAN misplaces such a shell. The spin isn't settled, since with no unpaired electrons the charge of 0 lies only about 0.01 eV higher than with two; and with one unpaired electron the charge of −1 lies only about 0.08 eV higher than with three; and with no unpaired electrons the charge of −2 lies only about 0.09 eV higher than with two. No run was made at a positive charge, since the search stops where PBEsol shows no level of the defect's own for more holes, so such a state isn't ruled out. That near the conduction-band bottom, and at so high a charge, (−1/−2) may not lie in the gap at all, given the error of the correction for the cell's size. Not every starting structure settled in the search for a distortion that traps a hole at a charge of −4, so a lower state at a charge of −3 may have been missed.", "These numbers aren't settled, and are only for information. With the Fermi level at the valence-band top, the formation energy came out at 1.02 eV at a charge of 0. Counted from the valence-band top, the runs put the level (0/−1) at 0.43 eV.", "The size correction reaches 1.9 eV, so the energy at a charge of −4 is less sure. Each charge's spin was chosen at a k-point that splits degenerate levels, and in PBEsol unless another came close there, so a higher one may be the true one. Only the nearest neighbours are listed, so longer bonds may be left out."]}, "run_times": {"this_property": ["Our DFT code, r²SCAN single point, 2 runs (8 atoms): 5 s (54 k-points) and 9 s (256 k-points) on 4 vCPUs (Intel Xeon).", "Our DFT code, r²SCAN single point with band energies (8 atoms, 108 k-points, bands at 51 k-points): 8 s on 16 vCPUs (Intel Xeon).", "Our DFT code, r²SCAN single point with band energies, 2 runs (8 atoms): 7 s (108 k-points, bands at 44 k-points) and 7 s (5×5×5 k-mesh, bands at 4 k-points) on 4 vCPUs.", "Our DFT code, HSE06 single point with band energies (8 atoms, 5×5×5 k-mesh, bands at 4 k-points): 96 s on 16 vCPUs (AMD EPYC).", "Our DFT code, HSE06 single point (8 atoms, 5×5×5 k-mesh): 23 s on 16 vCPUs (AMD EPYC).", "Our DFT code, r²SCAN DFPT Γ-point phonons, permittivity and Born charges with their ground state (8 atoms, 108 k-points, further k-points of its own for the field's response): 1.8 min on 4 vCPUs (Intel Xeon 6975P-C).", "pydefect, finite-size charge corrections, 24 runs: 2 to 4 s each on 4 vCPUs, summing to 56 s.", "Its runs, timed or not, include those on the perfect crystal, and any on an element, but not those behind its hull of competing phases."]}}